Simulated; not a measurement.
{"fragment": "SiHI2", "formula": "SiHI2", "covered_by": "Cl*, 7 in the cell, or 7.2 a nm²", "face": "CsCl-type RuSi(110)", "about": "Part of a network of reactions for the thermal atomic layer deposition of RuSi on itself. The slab was cut from the crystal at rev-vdW-DF2's lattice (a = 2.931 Å), and is 6.3 Å thick, with its lowest 50% of atoms held and Ru and Si outermost. In rev-vdW-DF2 it had the lowest surface energy of 8 endings of 5 low-index faces that aren't polar, each in its smallest cell, at chemical potentials midway between those of the film's equilibria with its two neighbouring solids. In rev-vdW-DF2's tests of this slab with Cl, CO and an adatom, a finer k-mesh than the energies' moved an energy of adsorption by up to 0.03 eV (1.5%), a wider cell (where the site was the same) by 0.02 eV (1.1%), and more held layers by 0.04 eV (2.2%), where the percentages are of those energies' mean size. The film is taken to be this form of the crystal, though it may grow in another, or be amorphous.", "method": "Plane-wave PAW DFT in our DFT code. rev-vdW-DF2 made the structures and vibrations, from starts that learned potentials proposed, and r²SCAN+rVV10, optB88-vdW and RPBE are single points on those structures. optB88-vdW is close kin to rev-vdW-DF2, so their agreement shows little. RPBE has no dispersion, so it binds large fragments too weakly, to the slab and to each other. A star marks what is adsorbed. Energies are electronic, with no zero-point energy unless they say so. PET-MAD ran with D3 dispersion. The slab is Ru32Si32, with its lowest 32 atoms held, in a cell of 0.97 nm² by 22.5 Å, with a dipole correction. Its k-mesh is 2×2 shifted for structures and 3×3 for energies, which are extrapolated from a Gaussian smearing of 0.2 eV. Each energy had a search for lower electronic states. rev-vdW-DF2's also tested for a magnet, and the other methods have spin only where it found one. In a bond or a structure the slab's atoms are marked (s) and the layer's (l), and z is from the slab's highest atom under the layer alone. Atoms count as bonded within 1.22 times the sum of their covalent radii plus 0.1 Å, and hollows of different stacking aren't told apart. Wavenumbers are with the slab held still, so by the reduced mass the stretch of a bond to one of its atoms is too low, by up to about half where that atom is much the lighter. The layer is held still too, so the stretch of a heavy atom's bond to one of its light atoms can be several times too low. The layer's copies are spectators, and whatever the equation names is added to them. Every structure has that same count, which stay whole on the slab but are arranged anew, and its energy is taken against the layer alone, as its own search arranged it, which needn't be the lowest way. What is added can squeeze the spectators into the rest of a small cell, which can cost more than on a wide face at this coverage. Only a metal atom that is added, bare or in a complex, may bond to spectators, and not if one of its ligands is their like. Any other bond to one counts as another species, and so as another step. Whether such a layer would form, or last at a process's temperature, isn't tested here.", "the_layer_alone_in_rev-vdW-DF2": {"copies_by_their_bonds": {"Cl to 1 Ru and 1 Si": 4, "Cl to 1 Ru": 1, "Cl to 2 Ru and 1 Si": 1, "Cl to 1 Si": 1}}, "known_errors": ["Against 9 binding energies of H, O and small molecules on Ru, Rh and Ir, derived from measurements, the mean absolute error was 0.33 eV (29% of the mean size) in rev-vdW-DF2, 0.49 (43%) in r²SCAN+rVV10, 0.33 (29%) in optB88-vdW and 0.29 (25%) in RPBE. In rev-vdW-DF2, all of them were too strong. RPBE's error is mostly that of NH₃ and two alkanes, which it binds too weakly or not at all. In rev-vdW-DF2, 7 differences between them of over 0.2 eV (0.61 on average) were 25% off, and 100% had the right sign. So rev-vdW-DF2 missed our pass mark (0.2 eV and 25%, with differences under 50% off and 85% right in sign). Trends between faces are barely tested. No measured case had a halogen, a precursor or a large ligand, or was on Mo or a compound.", "That check is of clean faces. Among spectators only two values were checked, water's binding among O on Ru and CO's barrier to burning among O on Rh (with 0.44 of a layer, against the measured 0.5), and the mean absolute error was 0.18 eV (20% of the mean size) in rev-vdW-DF2, 0.33 (37%) in r²SCAN+rVV10, 0.18 (21%) in optB88-vdW and 0.27 (30%) in RPBE. These are too few for a pass.", "A lower arrangement may exist. A fragment that is no step's reactant has seldom had such a start.", "Of 161 random states and tops on covered faces, a search twice as long from another seed found one lower by over 0.1 eV for 29 (18%), by 1.12 eV at most, and only a higher one for 25. It found one for 1 of the 2 that had none.", "In 14 random cases with no spin in the narrower cells, VASP's r²SCAN+rVV10 gave the saddles' heights over their two ends within 0.008 eV of this program's on average (1.0% of their mean size), and 0.04 eV at worst."], "search": "The learned potential PET-MAD relaxed 128 starts, and then 64 changes to the lowest. Some were set aside, as it bonded to a spectator (50 starts); a spectator rose out of contact with the slab (11 starts); it broke up (1 start). Another learned potential relaxed the lowest again. DFT relaxed 5 of the proposed structures.", "reaction": "2 HI(g) + SiH4(g) → SiHI2* + 2.5 H2(g)", "its_energy_eV": {"covered": {"rev-vdW-DF2": -2.03, "r²SCAN+rVV10": -2.1, "optB88-vdW": -2.03, "RPBE": -0.18, "range": "1.92 eV, 121% of their mean size (0.07 eV without RPBE)", "signs": "agree"}, "clean": {"rev-vdW-DF2": -3.5, "r²SCAN+rVV10": -3.64, "optB88-vdW": -3.44, "RPBE": -2.15}}, "rise_from_the_clean_face_eV": {"rev-vdW-DF2": 1.47, "r²SCAN+rVV10": 1.54, "optB88-vdW": 1.42, "RPBE": 1.98, "range": "0.56 eV, 35% of their mean size (0.12 eV without RPBE)", "signs": "agree"}, "in_rev-vdW-DF2": {"bonded": "I to 1 Ru; Si to 1 Ru", "bonded_on_the_clean_face": "I to 1 Ru (×2); Si to 1 Ru", "bonds_to_the_slab_Å": {"I1–Ru(s)": [2.74], "Si2–Ru(s)": [2.41]}, "own_bonds_Å": {"I1–Si2": 2.62, "Si2–H3": 1.48, "Si2–I4": 2.5}, "bader_charge_e": 0.22, "bader_charges_e": {"I1": -0.21, "Si2": 1.45, "H3": -0.6, "I4": -0.41}, "work_function_eV": {"the_layer_alone": 5.92, "with_it": 5.54}, "wavenumbers_cm-1": "33 58 81 81 102 110 212 269 361 699 771 2184", "to_the_nearest_spectators_Å": ["Si2–Cl(l) 3.24", "I4–Cl(l) 3.29", "I1–Cl(l) 3.42"], "structure_Å": "I1 0.00 0.00 2.19; Si2 1.17 2.33 1.91; H3 0.09 3.05 2.62; I4 2.80 2.31 3.80; Ru(s) -0.24 0.05 -0.54; Ru(s) 1.40 2.52 -0.49; Cl(l) 0.97 5.55 2.13; Cl(l) 4.93 2.29 1.28; Cl(l) -3.37 -0.52 2.06"}, "run_times": ["a search for a fragment's layers with the learned potential PET-MAD (80 atoms): 1,948 s on 16 vCPUs (AMD EPYC).", "anneals by molecular dynamics, and relaxations with a learned potential, and not DFT (71 atoms): 162 s on one shared H100.", "relaxations with a learned potential, and not DFT, 2 runs (71 to 75 atoms): 2 to 3 s each on one shared H100.", "rev-vdW-DF2 relaxation of a slab in our DFT code, 10 runs (71 to 75 atoms): 51 to 118 s each on 16 vCPUs (AMD EPYC, Intel Xeon).", "rev-vdW-DF2 single point on a slab in our DFT code, with a search for lower electronic states, 3 runs (71 to 75 atoms): 15 to 635 s each on 16 vCPUs (AMD EPYC, Intel Xeon).", "a search for a fragment's poses with the learned potential PET-MAD (68 atoms): 401 s on 16 vCPUs (AMD EPYC).", "a search for a fragment's poses among spectators with the learned potential PET-MAD (75 atoms): 441 s on 16 vCPUs (AMD EPYC).", "r²SCAN+rVV10 single point on a slab in our DFT code, with a search for lower electronic states, 2 runs (71 to 75 atoms): 91 to 106 s each on 16 vCPUs (AMD EPYC).", "optB88-vdW single point on a slab in our DFT code, with a search for lower electronic states, 2 runs (71 to 75 atoms): 34 to 42 s each on 16 vCPUs (AMD EPYC).", "RPBE single point on a slab in our DFT code, with a search for lower electronic states, 2 runs (71 to 75 atoms): 24 to 32 s each on 16 vCPUs (AMD EPYC).", "rev-vdW-DF2 force constants of an adsorbate by finite differences in our DFT code (75 atoms): 207 s on 16 vCPUs (AMD EPYC)."]}